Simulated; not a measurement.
{"formula": "NpCd11", "space_group": "Pm-3m", "property": "magnetic ground state among collinear orders", "method": {"name": "r²SCAN", "program": "dft", "known_error": "On compounds of Ce, Yb and the actinides in our tests, it told rightly whether a magnet has a net moment or is an antiferromagnet in 29 of 41, and gave moments to 30 of 43 that have no magnetic order. Its competing phases and elements may have used any of our builds. Put on one zero, their energies agreed within 0.13 meV per atom in nine of ten, but about one magnetic run in fifty ended in another state."}, "notes": ["The moments are spins alone, and a site's is that within a sphere whose radius is about 0.4 of its atom's shortest bond.", "A partly filled 5f shell has several states in r²SCAN, and a calculation can end in one that is up to 0.1 eV per atom above the lowest, with another gap and another ranking of the magnetic orders. In our tests, r²SCAN's volumes for metals with moments on uranium, plutonium or americium ran from 6% too small to 15% too large.", "The moments on neptunium are the spins alone, without the orbital moment, which opposes the spin and is usually as large or larger. The real moments on neptunium, and their order, may be quite different, and in many such metals they vanish.", "The fillings of the 5f orbitals in these states weren't compared, so some of the difference between them may not be a coupling of the spins.", "Spin–orbit coupling, which is left out, splits the 5f bands of neptunium, and DFT can miss strong correlation in them, so the real states at the Fermi level may be quite different.", "r²SCAN can give a metal moments that are too large, or that the real one lacks, and can choose the wrong order."], "caution": "Some of these results are doubtful; see the notes after them.", "structure": {"cell": {"a": 9.325}, "sites": [["Np", "3c", 0, 0.5, 0.5], ["Cd", "1a", 0, 0, 0], ["Cd", "8g", 0.3432, 0.3432, 0.3432], ["Cd", "12i", 0, 0.2345, 0.2345], ["Cd", "12j", 0.5, 0.1554, 0.1554]], "relaxed_in": "r²SCAN", "starting_structure": "a calculated one from the Materials Project"}, "values": {"magnetic_order": "antiferromagnetic", "kind_of_order_is_decided_in_this_method": true, "net_moment_μB_per_formula_unit": 0.0, "site_moments_μB": {"Np": [4.07, -4.07]}, "list_of_orders": [{"order": "the ground state's order (spins opposed in half of the Np–Np pairs at 6.59 Å)", "energy_meV_per_magnetic_atom": -55}, {"order": "parallel spins", "energy_meV_per_magnetic_atom": 0}, {"order": "spins opposed in 2/3 of the Np–Np pairs at 6.59 Å", "energy_meV_per_magnetic_atom": 121}]}, "ground_state": {"method": "r²SCAN", "program": "dft", "energy_above_hull_meV_per_atom": 0}, "notes_on_the_results": {"notes": ["By their coarse meshes of k-points, the list's energies can be several meV off.", "Spins are opposed in half of the Np–Np pairs at 6.59 Å and in 2/3 at 9.33 Å. The spins form (110) layers 3.3 Å apart, two up and two down. With its spins parallel, the net moment is 4.15 μB per formula unit, which counts the spin outside the spheres too.", "This is the lowest state found from three collinear starts. The list's distances and energies, per Np, are from rougher runs with fewer k-points, on the structure relaxed from parallel spins. With the full k-points, and relaxed only where that promised a gain, this state lies 53 meV per Np below parallel spins. Relaxing this order promised next to no gain, so its structure is the one to which the parallel start relaxed.", "A further run with spin–orbit coupling didn't finish."]}}